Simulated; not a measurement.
{"material": "amorphous SiO₂/largely crystalline HfO₂ with an oxide layer of 75% Mo and 25% Pa", "family": "dipole layers between amorphous silica and largely crystalline hafnia", "design": {"dopant": "Pa", "codopant": "Mo", "share": 75}, "added_cations_1e14_per_cm2": {"Mo": 5.44, "Pa": 1.81}, "method": "Learned potentials made this structure. NEP89 quenched the two films, and PET-MAD relaxed them, and then, with every mass set to 25 u, melted the middle of the stack at 5000 K, held it at 3200 K for 4.5 ps, cooled it to 1400 K in 9 ps and then to 100 K, and relaxed it. r²SCAN at 500 eV (PAW, Γ point, dipole correction) then relaxed it for up to 12 steps, towards 0.12 eV/Å. Atoms tagged 0 stayed where the potentials put them, and those tagged 2 moved as one body. The undoped stacks' and crystalline oxides' values were calculated beforehand in the DFT code, with the same PAW files. A threshold shift is the vacuum step of a blank, which is the same stack with a layer of HfO₂, less this stack's.", "check_against_measurements": "This method missed its check: for six elements, differences between mean shifts were 0.32 V off, where 0.25 was allowed and predicting no change gives 0.44. That supports a large change's direction, and not its size. The other quantities are unchecked. No measured shift was compared for Mo. No measured shift was compared for Pa.", "limits": "There is no silicon channel, gate metal or fixed charge, and the layer was put at the interface by hand. The potentials have no explicit long-range electrostatics. PET-MAD's energies favour large dipoles more than r²SCAN's do, so it probably exaggerates differences between layers. The slab's free faces can set its gap. The melt's height is fixed by an assumed volume for each oxide, which the added thickness mostly repeats.", "note": "This is one small glass. Its step scatters from glass to glass by 0.6 to 1.2 V, depending on the layer, so only the mean of many is a prediction. A state's shares are as the DFT code divides it among the atoms, and another division would give other shares.", "zero_of_the_shifts": "The blank only adds HfO₂ to HfO₂, which should shift nothing, yet its vacuum step lies 0.26 ± 0.05 V from that of the stack with no layer, for an unknown cause. So the zero of these shifts is unsure by about that much, and those from the blank were mostly more negative than the measured ones. This layer's mean shift is negative from the blank and positive from the stack with no layer, so the calculation doesn't show which way it moves a threshold.", "threshold_shift_of_all_cells_V": {"mean": -0.238, "standard_error": 0.08, "cells": 124, "mean_from_the_stack_with_no_layer": 0.026}, "r2SCAN": {"vacuum_step_hafnia_less_silica_eV": -1.71, "slab_gap_eV": 1.954, "highest_filled_state_shares": {"O": 0.95, "Si": 0.05, "Hf": 0.0, "Pa": 0.0, "Mo": 0.0}, "lowest_empty_state_shares": {"O": 0.37, "Si": 0.02, "Hf": 0.0, "Pa": 0.0, "Mo": 0.6}, "threshold_shift_V": -0.293, "largest_force_left_eV_per_angstrom": 0.103, "dopants": {"Mo": {"effective_coordination_number": 3.93, "oxygen_bond_angstrom": 1.792, "share_of_its_oxygens_on_Si": 0.29, "share_of_its_oxygens_on_Hf": 0.25}, "Pa": {"effective_coordination_number": 6.35, "oxygen_bond_angstrom": 2.249, "share_of_its_oxygens_on_Si": 0.0, "share_of_its_oxygens_on_Hf": 0.62}}, "Si_O_Si_bridges": 44, "oxygens_on_one_Si": 9, "O_O_bonds": 0}, "structure_from_the_learned_potentials": {"cell_angstrom": [10.5, 10.5, 31.0], "elements": "O O Si O Si Si Si O O O O Si O O O O O O O Si O Si O Si O Si Si O O Si O Si O O O O O Si O O Si O Si Si O O Si O O O O Si Si O O O Si O Si O O O O O O O O Si O Si Si O Hf O O Hf O Hf O O Hf O Hf O O O O O Hf Hf O O Hf O O O O Hf O O Hf O O O O O O O Hf Hf O O O O Hf O Hf O Hf Hf O O Hf Hf Hf O O Hf O O Hf O Hf O O O O Hf O Hf O O O O O O Pa O Mo O O O O Pa O O O O O Mo O Mo O O O O O Mo O Mo O O Mo O O", "tags": "0111000110110110100101010110110110111100010001011111101100011000100111012211111112222121122112112121121111221221212222211222112122222111221121211111111111111111111111111111111", "positions_angstrom": [[1.367, 3.552, 9.115], [3.788, 4.206, 11.958], [6.912, 4.819, 9.701], [5.252, 5.77, 13.486], [2.68, 0.043, 7.32], [1.785, 3.06, 7.619], [7.221, 2.867, 6.004], [6.659, 1.576, 10.66], [5.959, 9.856, 11.229], [1.906, 1.447, 7.552], [3.936, 8.303, 10.794], [5.222, 8.547, 11.781], [5.672, 4.278, 8.707], [0.377, 3.697, 15.45], [6.46, 7.536, 12.083], [3.459, 10.0, 8.666], [2.637, 2.908, 13.965], [0.466, 3.497, 6.694], [2.461, 7.602, 8.646], [5.678, 3.606, 18.355], [6.526, 1.433, 5.603], [8.842, 6.775, 13.446], [8.234, 2.994, 7.356], [7.198, 0.041, 10.467], [9.153, 5.465, 6.626], [5.29, 4.789, 12.209], [5.925, 7.262, 13.702], [6.089, 9.77, 6.837], [9.328, 0.219, 13.838], [5.98, 1.896, 12.13], [8.081, 5.749, 8.944], [10.351, 10.375, 10.419], [0.158, 1.378, 9.917], [5.876, 3.805, 6.217], [7.769, 1.69, 15.426], [0.526, 10.093, 11.859], [5.916, 5.418, 10.85], [0.852, 2.757, 10.434], [10.291, 7.312, 7.939], [7.688, 7.738, 7.414], [4.943, 3.433, 7.527], [8.784, 2.766, 13.044], [8.811, 6.591, 7.747], [9.366, 3.856, 6.474], [3.839, 0.305, 6.172], [9.343, 8.182, 12.755], [5.399, 0.698, 6.569], [2.046, 2.323, 11.421], [6.473, 9.196, 20.182], [4.384, 1.642, 12.282], [8.628, 4.552, 18.552], [8.905, 3.942, 11.879], [8.248, 1.453, 13.858], [5.242, 8.067, 8.627], [8.768, 10.392, 10.882], [8.823, 5.439, 12.529], [3.756, 8.474, 9.198], [8.5, 3.417, 5.084], [6.584, 8.789, 8.004], [7.496, 7.01, 14.266], [7.92, 3.865, 10.583], [1.533, 9.385, 7.023], [3.312, 3.668, 7.317], [7.314, 9.8, 9.053], [6.178, 3.456, 12.561], [0.505, 9.265, 9.416], [5.182, 1.82, 7.759], [10.187, 9.537, 13.111], [1.451, 2.51, 17.478], [3.204, 2.766, 12.435], [1.046, 8.33, 8.202], [10.092, 6.523, 14.552], [8.406, 9.627, 24.381], [4.908, 0.562, 25.909], [2.278, 6.919, 15.964], [2.869, 6.101, 17.821], [3.153, 4.029, 20.454], [4.843, 5.341, 20.565], [8.394, 9.336, 22.126], [4.924, 9.327, 22.294], [1.564, 0.098, 20.526], [10.153, 5.495, 24.1], [1.401, 4.376, 24.386], [3.156, 0.239, 24.097], [3.154, 5.486, 24.091], [1.332, 6.812, 21.804], [10.156, 0.244, 24.089], [1.456, 7.655, 18.412], [1.497, 5.212, 20.537], [6.656, 6.962, 25.482], [1.404, 0.561, 25.91], [8.458, 6.813, 21.983], [4.879, 0.06, 20.715], [1.401, 3.003, 25.86], [8.283, 1.731, 18.518], [8.214, 4.112, 22.084], [4.901, 3.004, 25.864], [10.226, 2.632, 21.81], [3.153, 2.96, 23.903], [3.222, 9.282, 20.326], [6.637, 2.64, 21.763], [8.403, 5.814, 25.916], [1.642, 0.026, 18.414], [1.403, 4.052, 22.287], [9.853, 6.793, 19.926], [1.457, 9.332, 22.261], [10.154, 8.218, 23.903], [6.655, 8.216, 23.899], [6.673, 7.92, 21.745], [10.155, 6.965, 25.488], [4.905, 5.813, 25.905], [5.11, 2.073, 18.113], [10.156, 2.968, 23.902], [10.38, 9.355, 20.3], [3.156, 6.959, 25.478], [3.155, 8.212, 23.895], [10.156, 1.711, 25.483], [6.657, 0.243, 24.092], [6.656, 1.709, 25.487], [3.18, 2.624, 21.854], [8.477, 1.585, 21.796], [8.406, 0.561, 25.909], [1.405, 9.626, 24.381], [3.155, 1.709, 25.488], [8.379, 5.368, 20.45], [3.262, 1.282, 20.315], [8.404, 8.256, 25.855], [3.102, 7.926, 21.758], [4.904, 8.254, 25.853], [8.407, 3.003, 25.857], [4.904, 4.371, 24.385], [6.656, 5.491, 24.093], [8.405, 4.378, 24.387], [1.414, 1.509, 22.053], [1.374, 5.014, 18.516], [10.435, 1.499, 19.987], [1.407, 8.255, 25.854], [4.906, 9.625, 24.381], [5.012, 4.093, 22.216], [10.112, 8.027, 21.793], [1.407, 5.814, 25.911], [4.93, 1.53, 22.194], [6.65, 2.964, 23.906], [2.015, 0.965, 15.584], [5.489, 7.665, 15.39], [6.102, 10.261, 17.01], [8.403, 0.142, 19.983], [9.634, 6.699, 17.2], [0.935, 0.186, 16.813], [2.038, 6.542, 13.257], [10.225, 4.088, 20.4], [2.927, 4.41, 16.333], [4.249, 7.83, 17.823], [9.912, 3.074, 18.154], [10.385, 3.733, 11.266], [6.647, 3.487, 17.033], [6.506, 1.202, 20.297], [6.631, 6.359, 20.291], [5.038, 1.757, 15.371], [1.263, 7.256, 14.55], [8.923, 9.237, 18.317], [10.174, 7.848, 18.286], [6.981, 7.508, 17.673], [4.734, 8.476, 13.331], [9.948, 1.098, 16.799], [4.83, 6.84, 21.969], [6.301, 3.778, 19.912], [1.948, 3.074, 15.727], [4.684, 4.921, 18.384], [6.214, 1.635, 16.536], [3.179, 6.481, 20.004], [0.408, 9.013, 16.531], [5.717, 8.368, 16.998], [0.933, 9.007, 14.071], [6.86, 0.993, 13.161]]}, "structure_after_r2SCAN": {"cell_angstrom": [10.5, 10.5, 31.0], "elements": "O O Si O Si Si Si O O O O Si O O O O O O O Si O Si O Si O Si Si O O Si O Si O O O O O Si O O Si O Si Si O O Si O O O O Si Si O O O Si O Si O O O O O O O O Si O Si Si O Hf O O Hf O Hf O O Hf O Hf O O O O O Hf Hf O O Hf O O O O Hf O O Hf O O O O O O O Hf Hf O O O O Hf O Hf O Hf Hf O O Hf Hf Hf O O Hf O O Hf O Hf O O O O Hf O Hf O O O O O O Pa O Mo O O O O Pa O O O O O Mo O Mo O O O O O Mo O Mo O O Mo O O", "tags": "0111000110110110100101010110110110111100010001011111101100011000100111012211111112222121122112112121121111221221212222211222112122222111221121211111111111111111111111111111111", "positions_angstrom": [[1.367, 3.552, 9.115], [3.872, 4.153, 12.097], [6.947, 4.782, 9.701], [5.439, 5.722, 13.519], [2.68, 0.043, 7.32], [1.785, 3.06, 7.619], [7.221, 2.867, 6.004], [6.752, 1.56, 10.681], [6.019, 9.853, 11.254], [1.906, 1.447, 7.552], [3.965, 8.321, 10.799], [5.279, 8.527, 11.761], [5.672, 4.278, 8.707], [0.689, 3.428, 15.86], [6.51, 7.483, 11.977], [3.459, 10.0, 8.666], [2.703, 2.719, 13.991], [0.466, 3.497, 6.694], [2.461, 7.602, 8.646], [6.106, 3.334, 18.376], [6.526, 1.433, 5.603], [9.03, 6.741, 13.412], [8.234, 2.994, 7.356], [7.259, 0.018, 10.474], [9.153, 5.465, 6.626], [5.39, 4.716, 12.266], [6.08, 7.233, 13.634], [6.089, 9.77, 6.837], [9.462, 0.116, 13.77], [6.082, 1.84, 12.159], [8.081, 5.749, 8.944], [10.405, 10.371, 10.435], [0.2, 1.379, 9.95], [5.876, 3.805, 6.217], [8.059, 1.516, 15.424], [0.66, 10.074, 11.833], [5.958, 5.326, 10.878], [0.926, 2.743, 10.447], [10.291, 7.312, 7.939], [7.688, 7.738, 7.414], [4.943, 3.433, 7.527], [8.893, 2.69, 13.009], [8.811, 6.591, 7.747], [9.366, 3.856, 6.474], [3.839, 0.305, 6.172], [9.559, 8.098, 12.664], [5.399, 0.698, 6.569], [2.156, 2.31, 11.392], [6.965, 8.846, 20.213], [4.486, 1.582, 12.296], [9.092, 4.233, 18.542], [8.988, 3.897, 11.869], [8.406, 1.354, 13.81], [5.242, 8.067, 8.627], [8.826, 10.347, 10.887], [8.917, 5.377, 12.555], [3.756, 8.474, 9.198], [8.5, 3.417, 5.084], [6.584, 8.789, 8.004], [7.667, 7.088, 14.17], [8.001, 3.85, 10.57], [1.533, 9.385, 7.023], [3.312, 3.668, 7.317], [7.314, 9.8, 9.053], [6.284, 3.391, 12.608], [0.505, 9.265, 9.416], [5.182, 1.82, 7.759], [10.376, 9.451, 13.086], [1.952, 2.094, 17.578], [3.292, 2.681, 12.46], [1.046, 8.33, 8.202], [10.256, 6.49, 14.54], [8.844, 9.188, 24.405], [5.346, 0.123, 25.932], [2.476, 6.548, 16.019], [3.254, 5.806, 17.825], [3.604, 3.644, 20.493], [5.276, 4.982, 20.607], [8.816, 8.923, 22.154], [5.381, 8.92, 22.307], [1.99, -0.29, 20.547], [10.591, 5.056, 24.123], [1.839, 3.937, 24.409], [3.594, -0.2, 24.12], [3.592, 5.047, 24.114], [1.724, 6.409, 21.804], [10.594, -0.195, 24.112], [1.871, 7.331, 18.506], [1.949, 4.809, 20.564], [7.094, 6.523, 25.505], [1.842, 0.122, 25.933], [8.899, 6.387, 22.026], [5.325, -0.324, 20.743], [1.839, 2.564, 25.883], [8.78, 1.42, 18.573], [8.672, 3.689, 22.1], [5.339, 2.565, 25.887], [10.654, 2.247, 21.822], [3.591, 2.521, 23.927], [3.662, 8.9, 20.362], [7.07, 2.25, 21.783], [8.841, 5.376, 25.939], [2.061, -0.372, 18.442], [1.828, 3.635, 22.302], [10.188, 6.477, 19.915], [1.889, 8.917, 22.275], [10.592, 7.779, 23.926], [7.093, 7.777, 23.922], [7.114, 7.533, 21.775], [10.593, 6.526, 25.511], [5.343, 5.374, 25.928], [5.496, 1.823, 18.146], [10.594, 2.529, 23.925], [10.77, 9.004, 20.344], [3.594, 6.52, 25.502], [3.593, 7.773, 23.918], [10.594, 1.272, 25.507], [7.095, -0.196, 24.115], [7.094, 1.27, 25.51], [3.614, 2.217, 21.876], [8.907, 1.168, 21.806], [8.844, 0.122, 25.933], [1.843, 9.187, 24.404], [3.593, 1.27, 25.511], [8.787, 4.978, 20.457], [3.695, 0.888, 20.345], [8.842, 7.817, 25.878], [3.521, 7.527, 21.771], [5.342, 7.815, 25.876], [8.845, 2.564, 25.88], [5.342, 3.932, 24.408], [7.094, 5.052, 24.117], [8.843, 3.939, 24.41], [1.837, 1.106, 22.077], [1.806, 4.663, 18.55], [10.858, 1.124, 20.013], [1.845, 7.816, 25.877], [5.344, 9.186, 24.404], [5.466, 3.685, 22.234], [10.523, 7.63, 21.819], [1.845, 5.375, 25.934], [5.37, 1.122, 22.216], [7.088, 2.525, 23.929], [2.491, 0.679, 15.616], [5.672, 7.578, 15.364], [6.442, 10.015, 17.036], [8.839, -0.221, 20.001], [10.102, 6.387, 17.191], [1.411, -0.136, 16.822], [2.22, 6.618, 13.356], [10.654, 3.711, 20.396], [3.364, 4.059, 16.381], [4.638, 7.505, 17.878], [10.378, 2.751, 18.18], [10.483, 3.727, 11.289], [7.043, 3.22, 17.047], [6.936, 0.85, 20.297], [7.067, 6.01, 20.323], [5.324, 1.536, 15.416], [1.436, 7.208, 14.702], [9.379, 8.929, 18.307], [10.594, 7.512, 18.321], [7.368, 7.233, 17.498], [4.88, 8.44, 13.338], [10.406, 0.738, 16.79], [5.261, 6.446, 22.012], [6.764, 3.461, 19.927], [2.304, 2.773, 15.844], [5.105, 4.631, 18.434], [6.54, 1.383, 16.542], [3.594, 6.108, 20.061], [0.926, 8.655, 16.525], [6.044, 8.123, 16.988], [1.062, 8.957, 14.1], [6.975, 0.935, 13.179]]}, "run_times": ["melt and quench of 2 cells with the learned potential PET-MAD, 64 runs (175 atoms): 2,319 to 5,600 s each on 4 vCPUs (AMD EPYC, Intel Xeon).", "r²SCAN relaxation, 127 runs (175 atoms): 278 to 2,631 s each on 16 vCPUs (AMD EPYC, Intel Xeon).", "HSE06 single point, 4 runs (175 atoms): 526 to 1,227 s each on 16 vCPUs (AMD EPYC, Intel Xeon)."]}